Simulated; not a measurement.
{"formula": "CsNa3Li12Ge4O16", "space_group": "I4/m", "property": "lattice thermal conductivity", "of": {"temperature_K": 300}, "method": {"name": "the phonons' Boltzmann equation with three-phonon, four-phonon and isotope scattering, and wave-like tunnelling between branches, on forces from r²SCAN", "program": "The DFT code, phono3py 4.13 and FourPhonon 1.3, with our own scripts for the force constants", "known_error": "In our test of r²SCAN near 300 K on 7 crystals with such strongly damped phonons, it was typically a factor of 1.4 from the measured value, and mostly too low."}, "notes": ["The crystal is taken as perfectly ordered, and any mixing of its elements on one kind of site, as in a solid solution, would usually lower the conductivity, and greatly if their masses differ widely.", "The conductivity is a mean over directions, for the perfect lattice as it is at 0 K, whether or not that survives to this temperature.", "The force constants were fitted to the forces in 40 randomly displaced supercells, with Born charges found by perturbation theory with r²SCAN.", "The strongest bonds set the cubic forces' share, which says little of a loosely held atom.", "The carriers' medians are weighted by the heat that each mode carries, and that of the free path needn't be the product of the other two. These medians follow whichever modes still carry the heat, so more scattering can raise them.", "Branches are counted from the lowest at each wavevector.", "The phonons' mesh has 126 wavevectors, and a listed mode's share of the heat is that of all its equivalent wavevectors together. The modes nearest Γ also stand for the longer waves that the mesh misses, so their shares, and those of the lowest frequencies, depend on the mesh. The four-phonon rates are sampled at random, so the lifetime and share of a mode that is scattered mostly that way can be far off.", "Tunnelling between branches is in the conductivity, and is left out of the shares of the heat and of the medians.", "An element's sites are numbered in the order in which the structure lists them.", "Wavevectors q are in the reciprocal axes of the conventional cell. After ≡ comes the shortest equivalent one.", "The remaining notes are on the crystal's structure and ground state.", "The gap in r²SCAN is typically 20 to 30% too narrow, by our tests."], "caution": "Some of these results are doubtful; see the notes after them.", "values": {"conductivity_W_per_m_K": 1.4, "conductivity_by_axis_W_per_m_K": {"a": 1.2, "b": 1.2, "c": 1.6}, "isotopically_pure_conductivity_W_per_m_K": 1.4, "conductivity_in_100_nm_grains_W_per_m_K": 1.2, "conductivity_by_axis_within_one_100_nm_grain_W_per_m_K": {"a": 1.1, "b": 1.1, "c": 1.5}, "frequency_below_which_heat_is_carried_in_100_nm_grains_cm-1": {"50%": 53, "90%": 325}, "percent_of_heat_by_the_lowest_three_branches_in_100_nm_grains": 61, "lattice_thermal_diffusivity_mm2_per_s": 0.49, "isochoric_heat_capacity_MJ_per_m3_K": 2.79, "heat_carriers": {"median_free_path_nm": 8.8, "median_speed_km_per_s": 2.8, "median_lifetime_ps": 3.3, "percent_of_heat_capacity_that_carries_half_the_heat": 0.39}, "frequency_below_which_heat_is_carried_cm-1": {"50%": 44, "90%": 282}, "percent_of_heat_by_frequency_cm-1": {"0 to 50": 53, "50 to 100": 20, "100 to 150": 9, "150 to 200": 4, "200 to 250": 3, "250 to 300": 1, "300 to 350": 3, "350 to 400": 3, "over 400": 4}, "percent_of_heat_by_branch": {"1": 23, "2": 41, "3": 3, "4": 1, "5": 3, "6": 1, "7 to 108": 29}, "modes_that_carry_the_most_heat": [{"branch": 2, "at": "q = (1/3, 0, 0)", "equivalent_wavevectors": 4, "frequency_cm-1": 36, "speed_km_per_s": 3.4, "lifetime_ps": 13, "percent_of_heat": 13.5}, {"branch": 2, "at": "q = (1/3, 0, 1/7)", "equivalent_wavevectors": 8, "frequency_cm-1": 43, "speed_km_per_s": 3.2, "lifetime_ps": 7.3, "percent_of_heat": 10.5}, {"branch": 2, "at": "q = (0, 0, 1/7)", "equivalent_wavevectors": 2, "frequency_cm-1": 25, "speed_km_per_s": 3.3, "lifetime_ps": 19, "percent_of_heat": 6.0}, {"branch": 1, "at": "q = (0, 0, 1/7)", "equivalent_wavevectors": 2, "frequency_cm-1": 25, "speed_km_per_s": 3.3, "lifetime_ps": 19, "percent_of_heat": 6.0}, {"branch": 1, "at": "q = (1/3, 0, 1/7)", "equivalent_wavevectors": 8, "frequency_cm-1": 38, "speed_km_per_s": 3.0, "lifetime_ps": 4.5, "percent_of_heat": 5.5}, {"branch": 1, "at": "q = (1/3, 0, 0)", "equivalent_wavevectors": 4, "frequency_cm-1": 32, "speed_km_per_s": 2.9, "lifetime_ps": 6.5, "percent_of_heat": 5.1}, {"branch": 2, "at": "q = (1/3, 1/3, 1/7)", "equivalent_wavevectors": 8, "frequency_cm-1": 50, "speed_km_per_s": 2.7, "lifetime_ps": 3.2, "percent_of_heat": 2.9}, {"branch": 2, "at": "q = (1/3, 0, 2/7)", "equivalent_wavevectors": 8, "frequency_cm-1": 58, "speed_km_per_s": 2.7, "lifetime_ps": 3.3, "percent_of_heat": 2.5}], "heat_capacity_weighted_anharmonic_linewidth_percent_of_frequency": 6.1, "that_linewidth_without_four_phonon_scattering_percent": 3.9, "cubic_forces_at_classical_thermal_displacements_percent_of_harmonic": 18, "four_phonon_percent_of_heat_carrying_phonons_scattering": 29, "tunnelling_percent_of_conductivity": 44}, "structure": {"cell": {"a": 11.141, "c": 6.472}, "sites": [["Cs", "2a", 0, 0, 0], ["Na", "2b", 0, 0, 0.5], ["Na", "4d", 0, 0.5, 0.25], ["Li", "8h", 0.0787, 0.284, 0], ["Li", "16i", 0.1013, 0.7662, 0.2547], ["Ge", "8h", 0.2184, 0.5812, 0], ["O", "8h", 0.096, 0.6798, 0], ["O", "8h", 0.1617, 0.4321, 0], ["O", "16i", 0.0894, 0.1938, 0.2748]], "relaxed_in": "r²SCAN", "starting_structure": "a calculated one from the Materials Project"}, "ground_state": {"method": "r²SCAN", "program": "dft", "energy_above_hull_meV_per_atom": 1, "magnetic_order": "none"}, "notes_on_the_results": {"notes": ["The conductivity would be 44% higher without four-phonon scattering, and unchanged in the relaxation-time approximation.", "Our own correction for the longest sound waves, which phono3py's mesh samples poorly, gives 11% of the conductivity.", "The grains' walls are taken to scatter every phonon. The conductivity in grains includes 0.60 W/(m K) of tunnelling, which was calculated again with the walls' scattering added to the modes' widths. The values by axis within one grain include tunnelling.", "Tunnelling isn't calculated again for the mean values without four-phonon scattering and with one isotope of each element, but is held at 0.60 W/(m K).", "By the fitted force constants, the lowest optical mode at Γ is 59 cm⁻¹, moving the atoms mostly along c, with 45% of its kinetic energy on Cs, 37% on Na (34% on Na1) and 11% on O; and the lowest mode of the waves that double the cell, at the zone-boundary point q = (0, 0, 1) ≡ (1, 0, 0), is 47 cm⁻¹, moving the atoms mostly along c, with 62% of its kinetic energy on Cs and 30% on Na (30% on Na1). A mode can be low because its atoms are heavy, so these shares needn't show which atom is held most loosely.", "At 300 K its phonons are strongly damped. Heat then also shifts their frequencies, which is left out, and can change the value by a third or more.", "A separate calculation of its harmonic spectrum, by frozen waves, found no imaginary mode at its own wavevectors."]}, "run_times": {"this_property": ["Drawing of randomly displaced supercells: 5 s on 4 vCPUs (Intel Xeon).", "r²SCAN single point, 44 runs: from 9 s (144 atoms, 2 k-points) to 30 s (144 atoms, 2×2×2 k-mesh) on 16 vCPUs, summing to 12 min.", "r²SCAN DFPT permittivity and Born charges with their ground state (36 atoms, 24 k-points, further k-points of its own for the field's response): 18 s on 16 vCPUs (AMD EPYC).", "phono3py and FourPhonon, phonon Boltzmann transport with three-phonon scattering and randomly sampled four-phonon processes, after a fit of force constants to given forces (36 atoms, 126 three-phonon q-points): 6.4 min on 16 vCPUs (AMD EPYC).", "Together these used 4.9 vCPU-hours."]}}